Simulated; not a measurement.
{"formula": "CHKN2", "space_group": "P2_12_12_1", "property": "effective masses", "method": {"name": "r²SCAN+rVV10 without spin–orbit coupling or phonons, as the bare bands' conductivity masses, averaged over each edge's carriers at 300 K", "program": "The DFT code and BoltzTraP2 26.3.1", "known_error": "We have no test on bands as narrow as its holes', whose masses depend strongly on the functional, and whose real carriers often hop as small polarons, while in our tests the electrons' masses of 12 semiconductors were 8% off HSE06's."}, "notes": ["A carrier's mass is the harmonic mean over directions.", "The distance to the next band is the least at one k-point, among the states within 0.1 eV of the edge.", "The remaining notes are on the crystal's structure and ground state.", "The gap in r²SCAN+rVV10 is typically 20 to 30% too narrow, by our tests."], "structure": {"cell": {"a": 7.059, "b": 8.863, "c": 8.89}, "sites": [["K", "4a", 0.0087, 0.2463, 0.1452], ["K", "4a", 0.2384, 0.106, 0.5094], ["C", "4a", 0.0185, 0.2548, 0.8097], ["C", "4a", 0.2291, 0.4413, 0.4951], ["N", "4a", 0.114, 0.4335, 0.3972], ["N", "4a", 0.1152, 0.8499, 0.703], ["N", "4a", 0.1324, 0.1574, 0.8301], ["N", "4a", 0.1371, 0.5607, 0.0908], ["H", "4a", 0.0752, 0.9533, 0.7442], ["H", "4a", 0.1729, 0.5209, 0.1955]], "relaxed_in": "r²SCAN+rVV10", "starting_structure": "a measured one from the Crystallography Open Database"}, "values": {"electron_mass_mₑ": 0.64, "electron_masses_by_direction_mₑ": {"along c": 0.62, "along b": 0.63, "along a": 0.69}, "electron_density_of_states_mass_mₑ": 0.64, "effective_density_of_conduction_states_at_300_K_per_cm3": 1.3e+19, "conduction_bottom_at": "Γ", "distance_to_the_next_conduction_band_eV": 0.85, "hole_mass_mₑ": 6.2, "hole_masses_by_direction_mₑ": {"along b": 5.8, "along a": 6.3, "along c": 6.5}, "hole_density_of_states_mass_mₑ": 5.9, "effective_density_of_valence_states_at_300_K_per_cm3": 3.6e+20, "valence_top_at": "Γ", "distance_to_the_next_valence_band_eV": 0.0}, "ground_state": {"method": "r²SCAN+rVV10", "program": "dft", "energy_above_hull_meV_per_atom": 21, "magnetic_order": "none"}, "run_times": {"this_property": ["r²SCAN+rVV10 single point with band energies, 5 runs (40 atoms, 16 k-points): from 16 s (bands at 26 k-points) to 91 s (bands at 320 k-points) on 16 vCPUs (AMD EPYC), summing to 5.2 min.", "BoltzTraP2, band interpolation and Boltzmann transport (40 atoms, 9 bands, 344 irreducible k-points): 4 s on 4 vCPUs (AMD EPYC).", "Together these used 84 vCPU-minutes."]}}